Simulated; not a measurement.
{"formula": "La8P3SeS4", "space_group": "R-3m", "property": "Bader charges", "method": {"name": "r²SCAN+rVV10, with Bader's analysis of the density", "program": "our DFT code", "known_error": "In our tests on over 100 crystals, our DFT code's and VASP's mean charges of an element differed by 0.01 e in the median, and by about 0.3 e at most, in perchlorates, where our DFT code's match a calculation with all the electrons."}, "notes": ["A Bader charge is not an oxidation state: in a salt it's usually smaller, and in an alloy it also counts how the atoms share the space.", "Our own script averages the atoms' charges, and gives any maximum of the density on a bond between two like atoms of a non-metal or metalloid to those atoms.", "Electrons between the atoms, as in an electride, count as an atom's unless the density has a maximum there."], "structure": {"cell": {"a": 8.45, "c": 20.569}, "sites": [["La", "6c", 0, 0, 0.2483], ["La", "18h", 0.1625, 0.8375, 0.0835], ["P", "9d", 0.5, 0, 0.5], ["Se", "3b", 0, 0, 0.5], ["S", "3a", 0, 0, 0], ["S", "9e", 0.5, 0, 0]], "relaxed_in": "r²SCAN+rVV10", "starting_structure": "a calculated one from the Alexandria database"}, "values": {"mean_charges_e": {"La": 1.63, "P": -1.85, "Se": -1.44, "S": -1.51}, "mean_basin_volumes_Å3": {"La": 22.6, "P": 31.6, "Se": 31.8, "S": 29.2}}, "ground_state": {"method": "r²SCAN+rVV10", "program": "our DFT code", "energy_above_hull_meV_per_atom": 6, "magnetic_order": "none"}, "run_times": {"this_property": ["Our DFT code, r²SCAN+rVV10 single point with Bader charges (16 atoms, 8×8×8 k-mesh): 23 s on 16 vCPUs (AMD EPYC)."]}}